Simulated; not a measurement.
{"formula": "Ba2LaBiO6", "space_group": "C2/m", "property": "point defect", "of": {"defect": "Zr on La's site"}, "method": {"name": "DD-RSH-CAM supercell at one k-point, with the atoms held where r²SCAN left them after a search in PBEsol, and corrected for its size", "program": "VASP 6.6.1, with our DFT code for the band gap and the permittivities, and pydefect 0.10.1 for the correction", "known_error": "Seventeen donors' levels were 0.19 eV from measured ones on average, but the six deeper than 0.1 eV were 0.4 off and the worst 1.7."}, "notes": ["Charges from +2 to −1 were calculated, in a supercell of 60 atoms whose images lie 10.7 Å apart. There, at one mean-value k-point, away from Γ, VASP relaxed eleven defect structures with PBEsol, and then, with r²SCAN, the best at each charge that the defect held. A relaxation stops, often at its first step in the second functional, once it is predicted to gain under 4 meV more in the first or 8 meV in the second, and that gain is counted. One that runs out of steps may have up to 50 meV left. The size correction (after Kumagai and Oba) uses a static permittivity of 19 to 29 by axis.", "Where Zr has a partly filled d or f shell, its levels are less sure, since its structures and spins are r²SCAN's, and a hybrid too can misplace such a shell.", "The remaining notes are on the crystal's structure and ground state.", "The gap in r²SCAN is typically 20 to 30% too narrow, by our tests."], "caution": "Some of these results are doubtful; see the notes after them.", "structure": {"cell": {"a": 10.715, "b": 6.205, "c": 6.27, "beta": 125.11}, "sites": [["Ba", "4i", 0.2475, 0, 0.739], ["La", "2a", 0, 0, 0], ["Bi", "2d", 0, 0.5, 0.5], ["O", "4i", 0.266, 0, 0.1887], ["O", "8j", 0.043, 0.2613, 0.3099]], "relaxed_in": "r²SCAN", "starting_structure": "a calculated one from the Materials Project"}, "values": {"host_band_gap_eV": 4.63, "stable_charges": null, "transition_levels": [{"charges": "+2/+1", "above_valence_band_eV": 0.5, "below_conduction_band_eV": 4.13}, {"charges": "+1/-1", "above_valence_band_eV": null, "below_conduction_band_eV": null}]}, "ground_state": {"method": "r²SCAN", "program": "our DFT code", "energy_above_hull_meV_per_atom": 0, "magnetic_order": "none"}, "notes_on_the_results": {"notes": ["VASP then ran DD-RSH-CAM on three of the defect's structures and on the perfect cell, with the atoms held. Those are the states that were stable in r²SCAN or might become so, and the hybrid hasn't tested any other charge. The valence-band top is the perfect cell's highest level, moved by r²SCAN's step from its k-point to the true top, and the gap of 4.6 eV is DD-RSH-CAM's by our DFT code. These values leave out spin–orbit coupling, which narrows the ground state's gap by 0.03 eV. DD-RSH-CAM's share of exact exchange falls from 100% at short range to 22% at long range, which is the inverse of the crystal's electronic permittivity, and is half way between at 0.4 Å.", "The study in r²SCAN has these doubts. At a charge of −1, but for the move of the conduction-band bottom to HSE06's, electrons are bound hardly more deeply than in the perfect crystal, if at all, and may lie on the host. So that charge isn't counted. Whether a charge more negative than 0 is stable isn't known, since that turns on an energy that this method can't give. The hybrid ran only on its structures, so a level beside a charge of −1 isn't settled here either.", "As the Fermi level rises through the gap, the defect's charge seems to go from +2 to +1, then −1. (+2/+1) lies 0.50 eV above the valence-band top and 4.13 eV below the conduction-band bottom. (+1/−1) isn't settled: at a charge of 0, the search for a trapped electron found only one that has at most a quarter of its orbital on any one atom, and whose depth this method can't give. Such a carrier can still be a small polaron that one atom shares with its neighbours. By r²SCAN or r²SCAN+rVV10, with the self-interaction taken out, most that we examined had over two thirds of their orbital on seven atoms. Whatever that state's energy, the charges +1 and −1 cross 3.40 eV above the valence-band top and 1.23 eV below the conduction-band bottom, so the donor level is at least that deep. The charge of −1 may not be stable at all, since the state at a charge of 0 may lie lower.", "Counting from the valence-band top, the study from r²SCAN's energies, in HSE06's gap of 3.5 eV, has (+1/−1) unsettled at 2.86 eV. Not all of that study's levels are settled.", "At a charge of +1, it has 6 O at 2.14 Å, where La had 6 O at 2.37 Å. At a charge of +2, with one unpaired electron and 63% of the atoms' spin on one O, it has 6 O at 2.13 Å, where La had 6 O at 2.37 Å. At a charge of −1, it has 6 O at 1.98 to 2.19 Å, where La had 6 O at 2.37 Å.", "At a charge of +2, DD-RSH-CAM leaves a force of 3.9 eV/Å, net of any in the perfect cell, on an atom, so that state might gain up to some tenths of an eV by relaxing.", "Places off the site weren't searched at a charge of +1, and so small an ion may lie lower at one. Only the nearest neighbours are listed, so longer bonds may be left out.", "In the study in r²SCAN, the last hole at a charge of +2 is bound hardly more deeply, if at all, than one that traps itself in the perfect crystal, which gains 0.56 eV with its self-interaction avoided. So it may belong or pass to the host, and that charge may not be stable. In our tests on nine oxides of Zn, Cd or main-group metals, DD-RSH-CAM's gap was always wider than the measured one, by 0.7 eV on average. So this gap may be too wide, and levels may lie nearer one edge or both than is given."]}, "run_times": {"this_property": ["Our DFT code, r²SCAN DFPT permittivity and Born charges with their ground state (10 atoms, 96 k-points, further k-points of its own for the field's response): 19 s on 16 vCPUs (AMD EPYC).", "Our DFT code, RPA@r²SCAN dielectric matrix at one q-point with its ground state (10 atoms, 4 k-points, 711 empty bands, 150 eV screening cutoff): 15 s on 16 vCPUs (AMD EPYC).", "Our DFT code, DD-RSH-CAM single point (10 atoms, 60 k-points): 68 s on 16 vCPUs (AMD EPYC).", "Our DFT code, DD-RSH-CAM's screened stand-in single point with band energies (10 atoms, 60 k-points, bands at 6 k-points): 2.1 min on 16 vCPUs (AMD EPYC).", "Our DFT code, r²SCAN single point (10 atoms, 60 k-points): 8 s on 4 vCPUs (AMD EPYC).", "Our DFT code, HSE06 single point with band energies (10 atoms, 60 k-points, bands at 6 k-points): 86 s on 16 vCPUs (AMD EPYC).", "Our DFT code, r²SCAN single point with band energies (10 atoms, 5×5×5 k-mesh, bands at 4 k-points): 12 s on 4 vCPUs (AMD EPYC).", "Our DFT code, r²SCAN DFPT Γ-point phonons, permittivity and Born charges with their ground state (10 atoms, 96 k-points, further k-points of its own for the field's response): 30 s on 16 vCPUs (AMD EPYC).", "pydefect, finite-size charge corrections, 19 runs: 2 to 3 s each on 4 vCPUs, summing to 42 s.", "Its runs, timed or not, include those on the perfect crystal, and the semilocal search for the defect's structures."]}}